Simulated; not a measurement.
{"formula": "AgCu(SO4)2", "space_group": "C2/m", "property": "dielectric response", "method": {"name": "PBEsol+U (U = 7 eV on Cu) perturbation theory, at 0 K", "program": "dft", "known_error": "In our tests of PBEsol on magnetic insulators, nearly all with a U, the electronic permittivity was typically 17% above the measured one (17 crystals, whose mean errors ran from 5 to 40%), and the static one typically 15% off, mostly too high, and at worst by about 43% (19, many measured at room temperature), but no tested crystal had a moment on a 4d or 5d metal."}, "notes": ["HSE06, or a U, can also open a gap in a crystal that is really a metal, and an insulator's response then doesn't apply to it.", "The remaining notes are on the crystal's structure and ground state.", "r²SCAN binds monovalent Cu in oxides too weakly against divalent Cu and the metal, by about 0.1 eV for each Cu atom in our test against measurement. So it makes Cu₂O unstable against CuO and Cu, though the real one is stable.", "Without a U, r²SCAN can turn an insulating oxide or halide with moments into a metal.", "r²SCAN can give a metal moments that are too large, or that the real one lacks, and can choose the wrong order."], "caution": "Some of these results are doubtful; see the notes after them.", "values": {"static_permittivity": null, "electronic_permittivity": null, "ionic_permittivity": null, "refractive_index": null, "principal_refractive_indices": null, "birefringence": null, "reflectance_below_the_gap": null, "electronic_polarisability_Å3_per_formula_unit": null, "static_permittivity_tensor": null, "electronic_permittivity_tensor": null, "born_charges_e": null, "infrared_active_frequencies_cm-1": null, "permittivity_that_each_adds": null, "other_optical_frequencies_cm-1": null, "highest_polar_longitudinal_frequency_cm-1": null}, "structure": {"cell": {"a": 7.898, "b": 5.243, "c": 6.982, "beta": 89.49}, "sites": [["Ag", "2a", 0, 0, 0], ["Cu", "2c", 0, 0, 0.5], ["S", "4i", 0.3543, 0, 0.2763], ["O", "4i", 0.2399, 0, 0.4437], ["O", "4i", 0.27, 0, 0.0908], ["O", "8j", 0.0354, 0.2682, 0.7136]], "relaxed_in": "r²SCAN", "starting_structure": "a calculated one, made by putting other elements into a structure from the Materials Project or the Crystallography Open Database and relaxing it with the learned potential PET-OMat"}, "ground_state": {"method": "r²SCAN", "program": "dft", "energy_above_hull_meV_per_atom": 11, "magnetic_order": "antiferromagnetic", "kind_of_order_is_decided_in_this_method": false}, "notes_on_the_results": {"notes": ["No permittivity is given. In r²SCAN the gap is under 0.3 eV, so the crystal was relaxed again in PBEsol+U, with a U of 7 eV on Cu. These results are for that crystal, and the structure that is given is the one from which it began. The new cell is 1.1% larger. In PBEsol+U the crystal has no gap, so it screens a steady field completely.", "The crystal has no gap in r²SCAN, and a separate run found one of 0.29 eV in HSE06.", "The remaining notes are on the crystal's structure and ground state.", "The magnetic order is undecided, since the lowest states are too close to rank with confidence.", "A non-collinear magnetic order, of which none was calculated, is likely to be lower."]}, "run_times": {"this_property": ["PBEsol+U single point, 4 runs (24 atoms, spin-polarised): from 9 s (24 k-points, light settings) to 17 s (36 k-points) on 4 vCPUs (AMD EPYC), summing to 51 s.", "PBEsol+U single point (24 atoms, 294 k-points, spin-polarised): 31 s on 16 vCPUs (AMD EPYC).", "PBEsol+U search for the lowest filling of the orbitals, 2 runs (24 atoms, 12 k-points, spin-polarised, light settings): 7 to 53 s each on 4 vCPUs (AMD EPYC).", "PBEsol+U relaxation (24 atoms, 144 k-points, spin-polarised, 8 steps): 53 s on 16 vCPUs (AMD EPYC).", "PBEsol+U single point with band energies (24 atoms, 294 k-points, bands at 218 k-points, spin-polarised): 47 s on 16 vCPUs (AMD EPYC).", "Together these used 42 vCPU-minutes."]}}